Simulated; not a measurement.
{"reaction": "[VO₂(H₂O)₄]⁺ + C₃H₄O₄ ⇌ [VO₂(C₃H₄O₄)(H₂O)₃]⁺ + H₂O", "what": "Exchange of hydroxide, oxide or water for C₃H₄O₄, to give V(V) with 1 × malonate, at a net charge of +1", "ligand": {"name": "malonate", "as_a_neutral_molecule": "C₃H₄O₄", "SMILES_without_its_movable_protons,_and_with_its_donors_numbered": "[O-:1]C(=[O:2])CC([O-:3])=[O:4]"}, "about": "An equilibrium in water at 25 °C and infinite dilution, of the sort that decides what wet etches, cleans and polishes dissolve and keep in solution. A complex here has one central atom, and is given in its lowest form found, with whatever number of bound waters that has. Ions and ligands are crossed to fill series, so many of these species would really precipitate, polymerise or react further, or form too slowly to be seen, and none of that is considered.", "series": ["Exchange of hydroxide, oxide or water for C₃H₄O₄, to give M(V) with 1 × malonate, at a net charge of +1", "Exchange of hydroxide, oxide or water for L, with a charge of 0, to give V(V) with 1 × L, at a net charge of +1", "Exchange of hydroxide, oxide or water for C₃H₄O₄, to give V(V) with n × malonate, at a net charge of +1", "Exchange of hydroxide, oxide or water for C₃H₄O₄, to give V(V) with 1 × malonate, at a net charge of q"], "method": {"solvent": "There are two models of the water, both inside a continuum. The fuller one gives each solute 12 explicit outer waters, beyond any that are bound to its centre. The other has no outer waters. The continuum has no hydrogen bonds, and hydrates small or highly charged ions too weakly, so without outer waters a reaction that neutralises charge is often too favourable by many powers of ten.", "structures": "The learned potential OrbMol-v2, with a cheap continuum and corrections from DFT, searched the number of bound waters, the donors, the protons' places, the shape and the conformation. The lowest forms were then relaxed in B3LYP-D4 by PySCF, in C-PCM water with SMD's radii, with def2-SVP on H to F, def2-TZVP on heavier atoms (less the main groups' f functions), and diffuse functions on N, chalcogens and halogens. They were ranked by their free energy in ωB97M-V, the main method, less 8 kJ/mol for each bound water, which is our estimate of its gain from outer waters. The lowest was given outer waters, as were any close second and any likely form with one or two more bound waters, which may last only among outer ones. The lowest of those was then taken, by that method and the potential's vibrations, or by DFT's own where those were in doubt. It's used in every method. The model with no outer waters uses the form from which that cluster was begun, which needn't be its own lowest. Except under its clusters, a species is described below as it is with no outer waters.", "outer_waters": "The learned potential searched about 250 arrangements of the outer waters on that form, and B3LYP-D4 relaxed the whole of the likeliest cluster in which the solute keeps its protons and ligands. Its vibrations are from one-sided differences of DFT's forces, less the potential's estimate of their anharmonic error. A solute X has the chemical potential of X(H₂O)₁₂, less that of (H₂O)₁₂ at a twelfth of the liquid's concentration. One minimum so stands for the liquid's many arrangements. Bound waters may come off as it relaxes, which leaves more than 12 outer ones, and those further ones are subtracted at water's own chemical potential. The solute's conformation isn't searched again among the waters, so it may keep an inner hydrogen bond that they would really open. A free ligand, or an ion with only water's ligands, usually has the mean of two or three independent searches. Any CCSD(T) value with outer waters is ωB97M-V's, plus what CCSD(T) changes in the reaction without them, in which each proton is for this counted as H₃O⁺ less H₂O. There is none if a species has another form among the waters.", "free_energies": "All methods share the terms for nuclear motion: a rigid rotor with B3LYP-D4's unscaled harmonic vibrations, from differences of its forces, with Grimme's free-rotor entropy for modes under about 100 cm⁻¹. Small imaginary wavenumbers, which waters' nearly free turns often give, count as real. The terms include the spin's multiplicity and the symmetry number, which for a complex and its clusters is that of its donors on the nearest ideal polyhedron, halved if it's chiral and its ligand isn't. A linear complex has the whole molecule's, if that is larger. Other forms, conformers and orbital degeneracy aren't counted. Solutes are at 1 mol/L, and water is the pure liquid.", "stand_ins": "So it searched again, with a closed-shell element standing in for the centre, for the outer waters of [VO₂(H₂O)₄]⁺, and for the outer waters of [VO₂(C₃H₄O₄)(H₂O)₃]⁺. DFT relaxed both results with the real element, and the second was taken if it was clearly lower or a new form.", "open_forms": "Where one of the free ligand's lowest forms was closed by a hydrogen bond from an acidic OH, its open conformers were searched too, and the lowest was also given outer waters, unless it lay far higher.", "energies": "Final energies are single points by PySCF, in the def2-TZVPD basis with density fitting, in SMD's continuum of water at 25 °C, with SMD18's radii for Br and I and at least 2 Å for each metal. Elements past Kr have def2's scalar-relativistic core potentials, and there is no other relativity, no spin–orbit coupling and no counterpoise correction. The second continuum is C-PCM, with 1.2 times the van der Waals radii (1.32 Å for H, and at least 2.4 Å for metals) and no surface tensions. The values in a vacuum are on the same structures. There most ions with two or more negative charges don't bind their last electrons, which only the basis holds in. CCSD(T) is a composite estimate of its basis limit in a vacuum, with ωB97M-V's solvation energy added: Hartree–Fock in quadruple zeta, MP2's correlation extrapolated from triple and quadruple zeta (both by PySCF), and Psi4's DLPNO-CCSD(T) less its local MP2 in triple zeta, with its normal cut-offs, but for a tight one on pairs and looser ones on triples. The bases are jun-cc-pV(n+d)Z for H, B to F and Al to Cl, cc-pwCVnZ for the d block, and aug-cc-pwCVnZ less its highest diffuse shell for the heavier p block, with core potentials from Cu on. The d block's outer cores and the heavier p block's d shells are correlated, and other cores are frozen. On 14 small reactions of ours, the local approximation was 0.014 eV (0.6% of their mean size) from canonical CCSD(T) on average, and at most 0.04 eV (3%), and bound every complex a little too weakly. The local approximation can err more for a metal's oxo ions than for other species. On seven such reactions it was within 0.04 eV of canonical CCSD(T) for four, and off by 1.0, 2.2 and 2.3 powers of ten for the rest, the last being for HMnO₄'s pKa with no outer waters, which it puts at −2.0 against the canonical −4.3 (about 50% off).", "water": "With outer waters, a water molecule's chemical potential is the step from (H₂O)₁₂ to (H₂O)₁₃, by the means of about 16 searches of each. Without them, it's that of one molecule in the continuum, at 55.34 mol/L.", "properties": "Charges, spins and Wiberg's bond orders are of ωB97M-V's orbitals in SMD, in intrinsic atomic orbitals that are built on the free atoms' Hartree–Fock orbitals. The frontier levels are that calculation's too, where the lowest empty one is often a diffuse state, and the dipole is about the centre of mass.", "tests": "Of 464 species that were searched again with twice the starts, 13 came out over 14 kJ/mol lower with outer waters, which is 2.5 powers of ten in a constant, and 13 as much higher. The largest fall was 25 kJ/mol. Of 925 searches of outer waters on ions that had several, 1 ended over 25 kJ/mol above their middle one, or the lower of two. Such a stray is left out, but wouldn't be noticed in a complex with a ligand, which nearly always has only one. In 189 reactions with no outer waters, ωB97M-V/def2-QZVPPD was 2.9 kJ/mol from the main method on average (4.2% of their free energies' mean size). In 189 reactions with no outer waters, ωB97M-V by Psi4 was 0.9 kJ/mol from the main method on average (1.3% of their free energies' mean size).", "runs": "The runs below include those on rival forms, whose warnings needn't apply to the forms that are used."}, "results": [{"model": "with 12 outer waters", "equation": "[VO₂(H₂O)₄]⁺ + C₃H₄O₄ ⇌ [VO₂(C₃H₄O₄)(H₂O)₃]⁺ + H₂O", "known_error": "We found too few measured constants of this sort to check it. As a rough guide, this is the check of our binding constants. Against 553 binding constants that were measured, or follow from measured constants, ωB97M-V's values with 12 outer waters were 2.5 powers of ten off on average (50% of their mean size), with a mean error of +1.8.", "scatter": "Independent searches of one solute's outer waters scatter by about 6 kJ/mol, which here is a standard deviation of about 1.3 in the value.", "log₁₀ K of exchange": {"ωB97M-V": -3.5, "PBE0-D3(BJ)": -3.7, "r²SCAN-D4": -3.8, "CCSD(T)": -4.0}, "agreement": "The 4 methods agree in sign, and span 0.5, or 14% of ωB97M-V's value. They share the structures and the model of the water, whose errors aren't in that spread."}, {"model": "with no outer waters", "equation": "[VO₂(H₂O)₄]⁺ + C₃H₄O₄ ⇌ [VO₂(C₃H₄O₄)(H₂O)₃]⁺ + H₂O", "known_error": "We found too few measured constants of this sort to check it. As a rough guide, this is the check of our binding constants. Against 553 binding constants that were measured, or follow from measured constants, ωB97M-V's values with no outer waters were 9.3 powers of ten off on average (185% of their mean size), with a mean error of +9.3.", "log₁₀ K of exchange": {"ωB97M-V": -1.2, "PBE0-D3(BJ)": -0.3, "r²SCAN-D4": -0.3, "LC-ωPBE-D3(BJ)": -0.9, "CCSD(T)": -1.7}, "agreement": "The 5 methods agree in sign, and span 1.4, or 117% of ωB97M-V's value. They share the structures and the model of the water, whose errors aren't in that spread.", "in_another_continuum": {"ωB97M-V in C-PCM": -1.1}}], "free_energy's_parts_kJ_per_mol": {"ωB97M-V energy in a vacuum": -73.4, "ωB97M-V SMD solvation": 61.8, "B3LYP-D4 nuclear motion, with spin and symmetry": 18.2, "total with no outer waters": 6.7, "ωB97M-V change to the model with outer waters": 13.3, "total with 12 outer waters": 20.0}, "species": [{"species": "[VO₂(H₂O)₄]⁺", "spin": "singlet", "coordination_number": 6, "shape": "distorted octahedral", "opposite_each_other": ["H₂O and H₂O", "H₂O and O", "H₂O and O"], "bonds_to_the_centre": [{"donor": "O", "B3LYP-D4_lengths_Å": [1.603, 1.603], "ωB97M-V_bond_orders": [1.93, 1.93]}, {"donor": "H₂O", "B3LYP-D4_lengths_Å": [2.057, 2.058, 2.253, 2.256], "ωB97M-V_bond_orders": [0.34, 0.34, 0.18, 0.18]}], "ωB97M-V_charges_e": {"V": 1.41, "H₂O, on average": 0.17, "O, on average": -0.55}, "most_positive_proton": {"on": "O", "ωB97M-V_charge_e": 0.45, "B3LYP-D4_bond_length_Å": 0.973}, "ωB97M-V_levels_eV": {"highest filled": -10.838, "lowest empty": -0.343}, "ωB97M-V_dipole_D": 14.75, "ωB97M-V_SMD_solvation_energy_kJ_per_mol": -408.0, "CCSD_T1_diagnostic": 0.0284, "B3LYP-D4_zero_point_energy_kJ_per_mol": 280.5, "symmetry_number": 2, "searched": {"relaxations by the learned potential": 264, "constitutions ranked by DFT": 20, "forms that DFT began to relax": 6}, "other_forms": [{"form": "[VO₂(H₂O)₃]⁺", "spin": "singlet", "shape": "trigonal bipyramidal", "donors": {"H₂O": 3, "O": 2}, "free_energy_above_it_with_no_outer_waters_kJ_per_mol": {"ωB97M-V": 1.6, "PBE0-D3(BJ)": -1.0, "r²SCAN-D4": 6.1, "LC-ωPBE-D3(BJ)": -2.3}}, {"form": "[VO(OH)₂(H₂O)]⁺", "spin": "singlet", "shape": "tetrahedral", "donors": {"O": 1, "H₂O": 1, "OH": 2}, "free_energy_above_it_with_no_outer_waters_kJ_per_mol": {"ωB97M-V": 14.8, "PBE0-D3(BJ)": 5.2, "r²SCAN-D4": 15.1, "LC-ωPBE-D3(BJ)": 8.6}}], "its_clusters_with_outer_waters": [{"hydrogen_bonds_given_to_the_outer_waters": 8, "hydrogen_bonds_taken_from_them": 4, "ωB97M-V_charge_on_them_e": 0.47, "B3LYP-D4_bonds_to_the_centre_Å": {"O": [1.614, 1.616], "H₂O": [2.021, 2.034, 2.223, 2.29]}, "ωB97M-V_chemical_potential_less_that_with_no_outer_waters_kJ_per_mol": -29.9}, {"hydrogen_bonds_given_to_the_outer_waters": 8, "hydrogen_bonds_taken_from_them": 4, "ωB97M-V_charge_on_them_e": 0.47, "B3LYP-D4_bonds_to_the_centre_Å": {"O": [1.613, 1.618], "H₂O": [2.015, 2.041, 2.238, 2.266]}, "ωB97M-V_chemical_potential_less_that_with_no_outer_waters_kJ_per_mol": -30.5}, {"hydrogen_bonds_given_to_the_outer_waters": 8, "hydrogen_bonds_taken_from_them": 3, "ωB97M-V_charge_on_them_e": 0.52, "B3LYP-D4_bonds_to_the_centre_Å": {"O": [1.615, 1.62], "H₂O": [2.019, 2.035, 2.179, 2.3]}, "ωB97M-V_chemical_potential_less_that_with_no_outer_waters_kJ_per_mol": -39.1}]}, {"species": "C₃H₄O₄", "spin": "singlet", "the_ligands'_movable_protons_are_on": {"carboxyl O": 2}, "most_positive_proton": {"on": "O", "ωB97M-V_charge_e": 0.434, "B3LYP-D4_bond_length_Å": 0.977}, "ωB97M-V_most_negative_donor's_charge_e": -0.59, "ωB97M-V_levels_eV": {"highest filled": -10.992, "lowest empty": 0.852}, "ωB97M-V_dipole_D": 4.01, "ωB97M-V_SMD_solvation_energy_kJ_per_mol": -56.5, "CCSD_T1_diagnostic": 0.0157, "B3LYP-D4_zero_point_energy_kJ_per_mol": 200.4, "symmetry_number": 1, "searched": {"relaxations by the learned potential": 352, "constitutions ranked by DFT": 2, "forms that DFT began to relax": 8}, "other_forms": [{"form": "C₃H₄O₄", "spin": "singlet", "the_ligands'_movable_protons_are_on": {"carboxyl O": 2}, "conformation": "closed by a hydrogen bond from an acidic OH to another of its oxygens", "free_energy_above_it_with_no_outer_waters_kJ_per_mol": {"ωB97M-V": -3.6, "PBE0-D3(BJ)": -7.9, "r²SCAN-D4": -8.0, "LC-ωPBE-D3(BJ)": -5.3}}], "forms_compared_with_outer_waters": {"about": "Each is from its own search, and as DFT left it. Their free energies are by ωB97M-V and the learned potential's vibrations, and are unsure by about 10 kJ/mol. ", "forms": [{"form": "C₃H₄O₄", "spin": "singlet", "the_ligands'_movable_protons_are_on": {"carboxyl O": 2}, "free_energy_kJ_per_mol": 0}, {"form": "C₃H₄O₄", "spin": "singlet", "the_ligands'_movable_protons_are_on": {"carboxyl O": 2}, "conformation": "closed by a hydrogen bond from an acidic OH to another of its oxygens", "free_energy_kJ_per_mol": 7}]}, "its_clusters_with_outer_waters": [{"hydrogen_bonds_given_to_the_outer_waters": 2, "hydrogen_bonds_taken_from_them": 4, "ωB97M-V_charge_on_them_e": 0.11, "ωB97M-V_chemical_potential_less_that_with_no_outer_waters_kJ_per_mol": 4.6}, {"hydrogen_bonds_given_to_the_outer_waters": 2, "hydrogen_bonds_taken_from_them": 5, "ωB97M-V_charge_on_them_e": 0.05, "ωB97M-V_chemical_potential_less_that_with_no_outer_waters_kJ_per_mol": -3.6}, {"hydrogen_bonds_given_to_the_outer_waters": 2, "hydrogen_bonds_taken_from_them": 3, "ωB97M-V_charge_on_them_e": 0.13, "ωB97M-V_chemical_potential_less_that_with_no_outer_waters_kJ_per_mol": 4.9}]}, {"species": "[VO₂(C₃H₄O₄)(H₂O)₃]⁺", "spin": "singlet", "coordination_number": 6, "shape": "distorted octahedral", "opposite_each_other": ["H₂O and H₂O", "H₂O and O", "O and carboxyl O of C₃H₄O₄"], "bonds_to_the_centre": [{"donor": "carboxyl O of C₃H₄O₄", "B3LYP-D4_lengths_Å": [2.3], "ωB97M-V_bond_orders": [0.16]}, {"donor": "O", "B3LYP-D4_lengths_Å": [1.601, 1.604], "ωB97M-V_bond_orders": [1.94, 1.93]}, {"donor": "H₂O", "B3LYP-D4_lengths_Å": [2.052, 2.06, 2.234], "ωB97M-V_bond_orders": [0.35, 0.34, 0.19]}], "ωB97M-V_charges_e": {"V": 1.4, "C₃H₄O₄": 0.17, "H₂O, on average": 0.18, "O, on average": -0.55}, "the_ligands'_movable_protons_are_on": {"carboxyl O": 2}, "most_positive_proton": {"on": "O", "ωB97M-V_charge_e": 0.448, "B3LYP-D4_bond_length_Å": 0.973}, "ωB97M-V_levels_eV": {"highest filled": -10.797, "lowest empty": -0.348}, "ωB97M-V_dipole_D": 14.9, "ωB97M-V_SMD_solvation_energy_kJ_per_mol": -371.9, "CCSD_T1_diagnostic": 0.025, "B3LYP-D4_zero_point_energy_kJ_per_mol": 419.7, "symmetry_number": 1, "searched": {"relaxations by the learned potential": 660, "constitutions ranked by DFT": 90, "forms that DFT began to relax": 20}, "other_forms": [{"form": "[VO(C₃H₄O₄)(OH)₂(H₂O)]⁺", "spin": "singlet", "shape": "octahedral", "donors": {"carboxyl O of C₃H₄O₄": 2, "OH": 2, "O": 1, "H₂O": 1}, "the_ligands'_movable_protons_are_on": {"carboxyl O": 2}, "free_energy_above_it_with_no_outer_waters_kJ_per_mol": {"ωB97M-V": -0.5, "PBE0-D3(BJ)": -1.2, "r²SCAN-D4": -6.2, "LC-ωPBE-D3(BJ)": 0.3}}, {"form": "[VO(C₃H₄O₄)(OH)₂(H₂O)₂]⁺", "spin": "singlet", "shape": "octahedral", "donors": {"carboxyl O of C₃H₄O₄": 1, "H₂O": 2, "O": 1, "OH": 2}, "the_ligands'_movable_protons_are_on": {"carboxyl O": 2}, "free_energy_above_it_with_no_outer_waters_kJ_per_mol": {"ωB97M-V": 7.8, "PBE0-D3(BJ)": 4.9, "r²SCAN-D4": -1.1, "LC-ωPBE-D3(BJ)": 10.5}}], "B3LYP-D4_atoms_Å": "V 0.000 0.000 0.000; O -0.914 -0.224 2.098; C -1.963 -0.707 2.513; O -2.762 -1.363 1.704; C -2.355 -0.549 3.963; C -3.620 -1.249 4.395; O -3.861 -1.124 5.683; O -4.354 -1.866 3.631; H -2.461 0.530 4.169; H -1.515 -0.888 4.590; O 1.262 -1.468 1.115; O -1.050 -1.707 -0.440; O 1.001 -0.063 -1.248; O 1.082 1.391 1.066; O -1.189 1.001 -0.397; H -4.691 -1.584 5.922; H -3.556 -1.711 2.220; H 2.210 -1.432 0.908; H 1.197 -1.454 2.083; H -0.535 -2.529 -0.369; H -1.840 -1.819 0.132; H 0.682 1.666 1.910; H 2.003 1.150 1.265", "forms_compared_with_outer_waters": {"about": "Each is from its own search, and as DFT left it. Their free energies are by ωB97M-V and the learned potential's vibrations, and are unsure by about 10 kJ/mol. ", "forms": [{"form": "[VO₂(C₃H₄O₄)(H₂O)₃]⁺", "spin": "singlet", "shape": "octahedral", "donors": {"carboxyl O of C₃H₄O₄": 1, "H₂O": 3, "O": 2}, "the_ligands'_movable_protons_are_on": {"carboxyl O": 2}, "free_energy_kJ_per_mol": 0}, {"form": "[VO(C₃H₄O₄)(OH)₂(H₂O)₂]⁺", "spin": "singlet", "shape": "octahedral", "donors": {"carboxyl O of C₃H₄O₄": 1, "H₂O": 2, "O": 1, "OH": 2}, "the_ligands'_movable_protons_are_on": {"carboxyl O": 2}, "free_energy_kJ_per_mol": 16}]}, "its_clusters_with_outer_waters": [{"hydrogen_bonds_given_to_the_outer_waters": 6, "hydrogen_bonds_taken_from_them": 4, "ωB97M-V_charge_on_them_e": 0.46, "B3LYP-D4_bonds_to_the_centre_Å": {"carboxyl O of C₃H₄O₄": [2.282], "O": [1.61, 1.617], "H₂O": [1.988, 2.061, 2.245]}, "ωB97M-V_chemical_potential_less_that_with_no_outer_waters_kJ_per_mol": -27.0}], "the_first_cluster's_B3LYP-D4_atoms_Å": "V 0.000 0.000 0.000; O -1.006 -0.329 2.022; C -2.110 -0.711 2.389; O -2.948 -1.261 1.540; C -2.534 -0.543 3.829; C -3.856 -1.158 4.232; O -4.114 -1.070 5.495; O -4.609 -1.684 3.397; H -2.583 0.541 4.030; H -1.731 -0.927 4.477; O 1.273 -1.409 1.198; O -1.057 -1.703 -0.482; O 0.934 -0.104 -1.307; O 1.096 1.344 0.972; O -1.212 1.010 -0.352; H -5.041 -1.494 5.798; H -3.782 -1.541 2.042; H 2.210 -1.435 0.880; H 1.326 -1.139 2.149; H -0.548 -2.559 -0.397; H -1.878 -1.797 0.039; H 0.814 1.587 1.906; H 2.104 1.227 0.959; O 3.682 1.097 0.954; H 3.842 0.174 0.657; H 3.870 1.101 1.921; O -7.254 -2.521 3.810; H -6.337 -2.288 3.549; H -7.364 -3.449 3.551; O 3.773 1.179 3.711; H 3.063 0.507 3.855; H 4.525 0.898 4.254; O 1.544 -0.429 3.763; H 1.284 -0.964 4.529; H 0.931 0.341 3.750; O -2.017 2.630 1.960; H -2.135 3.535 1.636; H -1.800 2.105 1.162; O -6.278 -2.021 6.315; H -6.099 -2.848 6.828; H -6.783 -2.297 5.511; O 2.399 3.571 4.091; H 2.465 3.874 5.009; H 2.977 2.774 4.041; O 0.591 -3.738 -0.098; H 0.321 -4.595 0.266; H 0.929 -3.205 0.653; O -5.709 -4.247 7.804; H -5.204 -4.916 7.315; H -6.500 -4.717 8.114; O 2.347 -2.474 -1.980; H 1.841 -1.637 -1.918; H 1.794 -3.104 -1.475; O 3.804 -1.566 0.151; H 4.391 -2.232 0.537; H 3.446 -1.960 -0.685; O 0.271 1.999 3.387; H -0.570 2.383 3.049; H 0.870 2.724 3.684"}], "run_times": ["a search by a learned potential (OrbMol-v2, with a cheap continuum), with single points by B3LYP-D4 in C-PCM water in PySCF, 3 runs (3 to 15 atoms): 18 to 197 s each on 8 vCPUs (AMD EPYC).", "relaxation of the likeliest forms by B3LYP-D4 in C-PCM water, in PySCF, 4 runs (15 to 23 atoms): 231 to 1,000 s each on 8 vCPUs (AMD EPYC, Intel Xeon).", "a search by a learned potential (OrbMol-v2, with a cheap continuum), with single points and forces by B3LYP-D4 in C-PCM water in PySCF, 2 runs (11 to 18 atoms): 156 to 190 s each on 8 vCPUs (AMD EPYC).", "relaxation of the likeliest forms by B3LYP-D4 in C-PCM water, in PySCF, 3 runs (3 to 11 atoms): 17 to 144 s each on 4 vCPUs (AMD EPYC).", "vibrations by B3LYP-D4 in C-PCM water, in PySCF, 5 runs (3 to 12 atoms): 5 to 285 s each on 4 vCPUs (AMD EPYC).", "def2-TZVPD single points in PySCF, in four functionals in SMD water, and in ωB97M-V also in C-PCM and a vacuum, 21 runs (3 to 23 atoms): 11 to 1,467 s each on 4 vCPUs (AMD EPYC, Intel Xeon).", "vibrations by B3LYP-D4 in C-PCM water, in PySCF, 4 runs (15 to 23 atoms): 190 to 567 s each on 16 vCPUs (AMD EPYC).", "a search for forms with more bound waters by a learned potential (OrbMol-v2, with a cheap continuum), with single points by B3LYP-D4 in C-PCM water in PySCF, 2 runs (18 to 26 atoms): 81 to 123 s each on 8 vCPUs (AMD EPYC).", "a search of outer waters by a learned potential (OrbMol-v2, with a cheap continuum), 11 runs (47 to 59 atoms): 616 to 1,351 s each on 32 vCPUs (AMD EPYC, Intel Xeon).", "relaxation with outer waters by B3LYP-D4 in C-PCM water, in PySCF, 16 runs (47 to 59 atoms): 398 to 1,935 s each on 16 vCPUs (AMD EPYC, Intel Xeon).", "a search of outer waters by a learned potential (OrbMol-v2, with a cheap continuum), with a closed-shell stand-in for the centre, 5 runs (51 to 59 atoms): 769 to 1,628 s each on 32 vCPUs (AMD EPYC, Intel Xeon).", "vibrations with outer waters by B3LYP-D4 in C-PCM water, in PySCF, 12 runs (47 to 59 atoms): 1,584 to 2,829 s each on 32 vCPUs (AMD EPYC, Intel Xeon).", "def2-TZVPD single points in PySCF, in three functionals in SMD water, 9 runs (47 to 51 atoms): 655 to 1,316 s each on 16 vCPUs (AMD EPYC, Intel Xeon).", "a search by a learned potential (OrbMol-v2, with a cheap continuum), with single points by B3LYP-D4 in C-PCM water in PySCF (23 atoms): 445 s on 16 vCPUs (AMD EPYC).", "a search by a learned potential (OrbMol-v2, with a cheap continuum), with single points and forces by B3LYP-D4 in C-PCM water in PySCF, 2 runs (23 to 26 atoms): 556 to 655 s each on 16 vCPUs (AMD EPYC).", "def2-TZVPD single points in PySCF, in three functionals in SMD water, 2 runs (59 atoms): 1,085 to 1,209 s each on 32 vCPUs (AMD EPYC)."]}